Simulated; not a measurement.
{"formula": "TaB2", "space_group": "P6/mmm", "property": "relaxed structure and ground state", "method": {"name": "SCAN", "program": "VASP 6.6.1", "in_general": "The crystal is relaxed with density functional theory in VASP, a plane-wave PAW code, using SCAN, a meta-GGA functional, with spin. DFT starts from a learned potential's guess (PET-MAD or PET-OMat) where that lies near the starting structure, and from the starting structure too where the guess goes far. A few collinear magnetic orders are tried wherever a moment survives, and the relaxation keeps the starting symmetry unless such an order lowers it. All this is at 0 K, for perfectly ordered crystals, without zero-point energy, spin–orbit coupling, a Hubbard U or long-range dispersion forces. VASP gives the energies, forces and stresses, and our own optimiser moves the atoms and the cell, with the stress corrected for the finite cutoff."}, "values": {"volume_Å3_per_atom": 9.03, "density_g_per_cm3": 12.42, "formation_energy_eV_per_atom": -0.605, "band_gap_eV": 0.0, "magnetic_order": "none"}, "structure": {"cell": {"a": 3.071, "c": 3.316}, "sites": [["Ta", "1a", 0, 0, 0], ["B", "2d", "1/3", "2/3", 0.5]], "relaxed_in": "SCAN", "starting_structure": "a measured one from the Crystallography Open Database", "before_relaxation": {"space_group": "P6/mmm", "cell": {"a": 3.098, "c": 3.24}, "sites": [["Ta", "1a", 0, 0, 0], ["B", "2d", "1/3", "2/3", 0.5]]}}, "measured": ["Measured at an unlisted temperature: a = 3.098 Å and c = 3.240 Å (Rieger et al., Monatshefte für Chemie - Chemical Monthly, 1965; COD 1510838). The relaxed volume is 0.6% larger."], "notes_on_the_results": {"notes": ["Relaxed TaB₂: space group P6/mmm, 3 atoms in the primitive cell, 9.03 Å³ per atom, 12.42 g/cm³", "Neighbours: Ta has 12 B at 2.43 Å and 8 Ta (6 at 3.07 and 2 at 3.32 Å). B has 3 B at 1.77 Å and 6 Ta at 2.43 Å.", "Formation energy: −0.605 eV per atom, from bcc Ta (space group Im-3m) and α-rhombohedral B (space group R-3m).", "Magnetism: no moments. No lower state came from starting with parallel spins.", "Band gap (SCAN): none, so it is a metal. The density of states at the Fermi level, averaged over about 0.1 eV, is 0.31 per eV per atom."]}, "run_times": {"this_calculation": ["VASP, SCAN single point, 3 runs (3 atoms, light settings): from 21 s (10×10×10 k-mesh) to 38 s (10×10×10 k-mesh, spin-polarised) on 4 vCPUs, summing to 84 s.", "The learned potential PET-OMat, finite-difference Hessian to precondition DFT's relaxation, 2 runs (3 atoms): 10 to 13 s each on 4 vCPUs (AMD EPYC).", "VASP, SCAN relaxation, 2 runs (3 atoms, 3 steps): 90 s (900 k-points) and 2.4 min (4,624 k-points) on 4 vCPUs (AMD EPYC).", "VASP, SCAN single point with band energies (3 atoms, 2,028 k-points, bands at 317 k-points): 60 s on 4 vCPUs (Intel Xeon).", "Together these used 27 vCPU-minutes."]}}